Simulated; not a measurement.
{"formula": "BaSrPd", "space_group": "C2/m", "property": "orbital make-up of the electronic states", "method": {"name": "r²SCAN+rVV10, with Löwdin's projections of the states", "program": "our DFT code", "known_error": "In our tests on 61 crystals, our DFT code and VASP agreed within 0.05 eV on a centre and 1 point on a share nine times in ten, but another choice of orbitals often changes a share by 10 to 60% of itself, and typically moves a centre by 0.1 eV, or by 0.3 for an early metal's d and 0.7 for a metal's p."}, "notes": ["Our DFT code projects the states on free atoms' orbitals, made orthogonal by Löwdin's method, and our own script averages over energy, so counts and shares are approximate.", "A shell's centre is the mean energy of the middle 80% of its filled states, over all its element's atoms, and its marks are the means around their 10% and 90% points. Its count includes its share of the bonds, so a formally empty shell has one too.", "Energies are from the Fermi level, and states are counted down to −12 eV, or −17 for Ba 5p. A shell may have gaps between its marks, so its centre is a mean and needn't be a level. Weight in a distant band can pull a mark far out, and the centre too.", "Densities of states are of both spins, and are converged to about 5%, except beside narrow peaks and in dips. Those at the Fermi level are averaged over about 0.1 eV, so beside a steep edge they take in its tail.", "The rest of the states lies in shells that aren't named, such as most elements' outer s, or in no orbital, as between the atoms. Most metals' empty p shells aren't projected on, so their neighbours' counts and shares take in part of that weight.", "The empty d shells of Ba and Sr are projected on for the shares, and not for the counts.", "The d shells of Ba and Sr are wide enough to take in part of the neighbours' states, so their weight at the Fermi level can be too high.", "These states are calculated without spin–orbit coupling, which would split Ba 5p."], "structure": {"cell": {"a": 16.576, "b": 4.446, "c": 7.737, "beta": 118.17}, "sites": [["Ba", "4i", 0.1296, 0, 0.2979], ["Sr", "4i", 0.3614, 0, 0.1968], ["Pd", "4i", 0.2507, 0, 0.7509]], "relaxed_in": "r²SCAN+rVV10", "starting_structure": "a calculated one from the Alexandria database"}, "values": {"filled_shells": {"Ba 5p": {"electrons_per_atom": 6.0, "centre_eV": -14.18, "lower_mark_eV": -14.4, "upper_mark_eV": -14.1}, "Pd 4d": {"electrons_per_atom": 9.7, "centre_eV": -2.94, "lower_mark_eV": -3.2, "upper_mark_eV": -2.7}}, "states_at_the_fermi_level_per_eV_per_atom": 0.39, "mean_states_per_eV_per_atom_in_ranges_from_the_fermi_level": {"−1.5 to 0 eV": 0.43, "−0.3 to 0 eV": 0.37, "0 to 0.3 eV": 0.51, "0 to 1.5 eV": 1.06}, "shares_at_the_fermi_level_percent": {"Ba 5d": 36, "Sr 4d": 26, "Pd 4d": 2, "the rest": 36}, "states_at_the_fermi_level_per_eV_per_atom_of_its_element": {"Ba 5d": 0.42, "Sr 4d": 0.3, "Pd 4d": 0.027}}, "ground_state": {"method": "r²SCAN+rVV10", "program": "our DFT code", "energy_above_hull_meV_per_atom": 36, "magnetic_order": "none"}, "notes_on_the_results": {"notes": ["Within 1.5 eV of the Fermi level the density of states, per eV and atom and averaged over about 0.1 eV, is highest (1.80) at +1.30 eV. Within 1.5 eV of the Fermi level it is lowest (0.16) at −1.30 eV."]}, "run_times": {"this_property": ["Our DFT code, r²SCAN+rVV10 single point with density of states, 2 runs (6 atoms, 320 k-points, 2,560-point k-mesh for the density of states): 38 to 69 s each on 16 vCPUs.", "Of these, the runs added for the analysis of the shells (methods run: r²SCAN+rVV10) used 18 vCPU-minutes.", "Of these, the runs added for the analysis of the Fermi level (methods run: r²SCAN+rVV10) used 10 vCPU-minutes.", "A calculation may also rest on runs that weren't added for it."]}}